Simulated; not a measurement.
{"formula": "YCd4O(BO3)3", "space_group": "Cm", "property": "relaxed structure and ground state", "method": {"name": "vdW-DF2", "program": "VASP 6.6.1", "in_general": "The crystal is relaxed with density functional theory in VASP, a plane-wave PAW code, using vdW-DF2, a nonlocal van der Waals functional, with spin. DFT starts from a learned potential's guess (PET-MAD or PET-OMat) where that lies near the starting structure, and from the starting structure too where the guess goes far. A few collinear magnetic orders are tried wherever a moment survives, and the relaxation keeps the starting symmetry unless such an order lowers it. All this is at 0 K, for perfectly ordered crystals, without zero-point energy, spin–orbit coupling or a Hubbard U. VASP gives the energies, forces and stresses, and our own optimiser moves the atoms and the cell, with the stress corrected for the finite cutoff."}, "structure": {"cell": {"a": 8.126, "b": 16.188, "c": 3.574, "beta": 100.18}, "sites": [["Y", "2a", 0.0048, 0, 0.0056], ["Cd", "4b", 0.1432, 0.388, 0.3325], ["Cd", "4b", 0.2634, 0.1826, 0.6385], ["B", "2a", 0.371, 0, 0.7053], ["B", "4b", 0.4505, 0.3032, 0.0856], ["O", "2a", 0.1984, 0, 0.5963], ["O", "2a", 0.8291, 0, 0.4302], ["O", "4b", 0.0835, 0.1415, 0.0781], ["O", "4b", 0.2917, 0.3225, 0.8892], ["O", "4b", 0.4564, 0.0749, 0.7598], ["O", "4b", 0.4746, 0.2317, 0.2983]], "relaxed_in": "vdW-DF2", "starting_structure": "a measured one from the Crystallography Open Database", "before_relaxation": {"space_group": "Cm", "cell": {"a": 7.963, "b": 15.793, "c": 3.471, "beta": 100.09}, "sites": [["Y", "2a", 0, 0, 0], ["Cd", "4b", 0.1462, 0.388, 0.3361], ["Cd", "4b", 0.2625, 0.1785, 0.6401], ["B", "2a", 0.374, 0, 0.7052], ["B", "4b", 0.449, 0.302, 0.0752], ["O", "2a", 0.2026, 0, 0.5902], ["O", "2a", 0.8226, 0, 0.4242], ["O", "4b", 0.0844, 0.1422, 0.0782], ["O", "4b", 0.2881, 0.3209, 0.8862], ["O", "4b", 0.4615, 0.0763, 0.7642], ["O", "4b", 0.4723, 0.2302, 0.3012]]}}, "values": {"volume_Å3_per_atom": 12.85, "density_g_per_cm3": 5.25, "formation_energy_eV_per_atom": -2.263, "band_gap_eV": 1.82, "least_direct_gap_eV": 1.87, "magnetic_order": "none"}, "measured": ["Measured at an unlisted temperature: a = 7.963 Å, b = 15.793 Å, c = 3.471 Å and β = 100.09° (Zou et al., Journal of Materials Chemistry, 2012; COD 7208620). The relaxed volume is 7.7% larger. In the measured cell, the relaxed fractional coordinates put every atom within 0.07 Å of its measured place."], "notes_on_the_results": {"notes": ["Relaxed YCd₄O(BO₃)₃: space group Cm, 18 atoms in the primitive cell, 12.85 Å³ per atom, 5.25 g/cm³", "Neighbours: Y has 6 O at 2.26 to 2.40 Å [YO₆ octahedron, angles 77 to 104°]. Cd1 has 6 O at 2.35 to 2.41 Å [CdO₆ octahedron, angles 79 to 103°]. Cd2 has 7 O (5 at 2.33 to 2.43 and 2 at 2.78 to 2.81 Å) [1 more O at 3.00 Å]. B1 and B2 have 3 O at 1.38 to 1.41 Å. O1 has 1 B at 1.39 Å and 2 Y at 2.33 and 2.40 Å. O2 has 2 Y at 2.26 and 2.29 Å and 2 Cd at 2.35 Å. O3 has 1 B at 1.41 Å, 2 Cd at 2.36 and 2.42 Å and 1 Y at 2.38 Å. O4 and O5 have 1 B at 1.39 Å and 3 Cd at 2.33 to 2.43 Å. O6 has 1 B at 1.38 Å and 4 Cd (2 at 2.36 to 2.41 and 2 at 2.78 to 2.81 Å). The shortest Cd–B distance is 2.80 Å, Y–Y 3.57 Å, Cd–Cd 3.57 Å and Y–Cd 3.81 Å.", "Formation energy: −2.263 eV per atom, from hcp Y (space group P6_3/mmc), hcp Cd (space group P6_3/mmc), α-rhombohedral B (space group R-3m) and O₂ molecules.", "Magnetism: no moments survive from a start with parallel spins.", "Band gap (vdW-DF2): 1.82 eV, indirect, from a point near k = (0.31, 1, −0.08) to Γ. The least direct gap is 1.87 eV, at Γ. Here k is in the reciprocal axes of the conventional cell."]}, "run_times": {"this_calculation": ["VASP, vdW-DF2 single point, 2 runs (18 atoms): 86 s (20 k-points, spin-polarised, light settings) and 1.7 min (84 k-points) on 32 vCPUs.", "The learned potential PET-OMat, finite-difference Hessian to precondition DFT's relaxation (18 atoms): 10 s on 4 vCPUs (Intel Xeon).", "VASP, vdW-DF2 relaxation (18 atoms, 20 k-points, 7 steps): 6.9 min on 32 vCPUs (AMD EPYC).", "VASP, vdW-DF2 single point with band energies (18 atoms, 48 k-points, bands at 105 k-points): 2.6 min on 32 vCPUs (Intel Xeon).", "Together these used 6.8 vCPU-hours."]}}